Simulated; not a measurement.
{"formula": "BaCuCrF7", "space_group": "Cc", "property": "band gap and magnetic moments under pressure", "method": {"name": "r²SCAN+U (U = 1 eV on Cr), from cells of slightly less and more volume with the shape and atoms relaxed, at 0 K", "program": "dft", "known_error": "In our tests of r²SCAN on nine mostly stiff crystals without moments, the gap's dE/d ln V was on average 1.0 eV from the measured one and its dE/dP 7 meV per GPa, though a soft crystal's error per GPa can be many times that, and those tests say nothing of a magnet's slopes."}, "notes": ["The remaining notes are on the crystal's structure and ground state.", "r²SCAN+U can choose the wrong magnetic order, or give one to a crystal that really has none."], "caution": "Some of these results are doubtful; see the notes after them.", "structure": {"cell": {"a": 10.661, "b": 10.007, "c": 5.553, "beta": 118.68}, "sites": [["Ba", "4a", 0, 0.1822, 0], ["Cu", "4a", 0.1854, 0.404, 0.6214], ["Cr", "4a", 0.3132, 0.1119, 0.8563], ["F", "4a", 0.0056, 0.316, 0.5121], ["F", "4a", 0.1239, 0.4246, 0.2226], ["F", "4a", 0.1285, 0.0483, 0.7382], ["F", "4a", 0.2612, 0.2714, 0.9744], ["F", "4a", 0.2628, 0.1994, 0.5212], ["F", "4a", 0.3685, 0.4594, 0.722], ["F", "4a", 0.3693, 0.0439, 0.224]], "relaxed_in": "r²SCAN+U (U = 1 eV on Cr)", "starting_structure": "a calculated one from the Open Quantum Materials Database"}, "values": {"gap_slope_with_pressure_meV_per_GPa": 5.2, "gap_slope_with_log_volume_eV": -0.36, "least_direct_gap_slope_with_log_volume_eV": -0.34, "log_moment_slope_with_log_volume": 0.02, "hydrostatic_bulk_modulus_GPa": 68.2}, "ground_state": {"method": "r²SCAN+U", "program": "dft", "energy_above_hull_meV_per_atom": 13, "band_gap_eV": 1.14, "magnetic_order": "ferrimagnetic"}, "notes_on_the_results": {"notes": ["With 2% less and more volume (steps of 0.02 in ln V), and the shape and atoms relaxed, in the same magnetic order, the pressure changes by +1.45 and −1.28 GPa, which is a bulk modulus of 68.2 GPa. Each 1% of volume changes a by 0.24%, b by 0.25% and c by 0.51%, and the angles too.", "The r²SCAN+U gap changes by +6 meV when squeezed and by −8 meV when stretched, so dE/d ln V is −0.36 eV and dE/dP is 5.2 meV per GPa.", "The least direct gap changes by +5 meV when squeezed and by −8 meV when stretched, so its dE/d ln V is −0.34 eV and its dE/dP is 4.9 meV per GPa.", "The integral of the spin density's size, which is 0.41 μB per atom, changes by −0.05% when squeezed and by +0.04% when stretched, so d ln m/d ln V is 0.02. The net moment doesn't change.", "A slope of under 1 eV in the volume is within the method's error, so even its sign is unsure.", "The remaining notes are on the crystal's structure and ground state.", "Another structure of this formula, one built by analogy with a form of BaCuFeF₇, in space group C2, lies 11 meV per atom below the crystal.", "The crystal has moments on Cu, which has no U, and in our tests on such compounds the gap in r²SCAN+U was typically a third of HSE06's."]}, "run_times": {"this_property": ["r²SCAN+U relaxation in a fixed cell, 9 runs (20 atoms, 168 k-points, spin-polarised): from 72 s (4 steps) to 2.1 min (7 steps) on 16 vCPUs (AMD EPYC), summing to 14 min.", "r²SCAN+U single point with band energies, 3 runs (20 atoms, 168 k-points, spin-polarised): from 47 s (bands at 61 k-points) to 75 s (bands at 62 k-points) on 16 vCPUs, summing to 2.9 min.", "Together these used 4.4 vCPU-hours."]}}